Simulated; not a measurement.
{"formula": "Mn3Ir", "space_group": "Pmmn", "property": "plasma frequency and Fermi velocity", "method": {"name": "r²SCAN", "program": "The DFT code and BoltzTraP2 26.3.1", "known_error": "In our tests on 28 metals, its plasma frequencies missed the measured ones by 13% in the median and were mostly too high, most of all in the magnets Fe and FeSn, at 1.7 and 2.6 times the measured."}, "notes": ["BoltzTraP2 interpolated the bands from 742 irreducible k-points. The sums over the Fermi surface are at 300 K, without spin–orbit coupling. The plasma frequency is Drude's, unscreened. All electrons are taken to have one mean free path λ, which isn't calculated. Correlations that make electrons heavier are left out.", "These are the figures of the magnetic order that is given, and can change much with that order.", "The remaining notes are on the crystal's structure and ground state.", "r²SCAN can give a metal moments that are too large, or that the real one lacks, and can choose the wrong order.", "r²SCAN's large moments on Mn made several metals' volumes over 5% too large in our tests."], "caution": "The crystal's structure or ground state is in some doubt; see the notes after the results.", "structure": {"origin_choice": 2, "cell": {"a": 4.406, "b": 5.495, "c": 4.686}, "sites": [["Mn", "2a", 0.25, 0.25, 0.1562], ["Mn", "4e", 0.25, 0.5022, 0.6808], ["Ir", "2b", 0.25, 0.75, 0.1906]], "relaxed_in": "r²SCAN", "starting_structure": "a calculated one from the Alexandria database"}, "values": {"plasma_frequency_eV": 3.45, "rms_fermi_velocity_1e5_m_per_s": 3.42, "resistivity_times_mean_free_path_1e-16_ohm_m2": 15.6, "lowest_plasma_frequency_eV": 3.16, "highest_plasma_frequency_eV": 3.63, "resistivity_times_mean_free_path_along_best_axis_1e-16_ohm_m2": 14.4, "resistivity_times_mean_free_path_along_worst_axis_1e-16_ohm_m2": 18.0, "spin_polarisation_of_current_percent": -16}, "ground_state": {"method": "r²SCAN", "program": "dft", "energy_above_hull_meV_per_atom": 21, "magnetic_order": "ferrimagnetic"}, "notes_on_the_results": {"notes": ["The plasma frequency is 3.63 eV along a, 3.53 along c and 3.16 along b, with a root mean square of 3.45.", "The resistivity times λ is 14.4 × 10⁻¹⁶ Ω m² along c, 14.9 along a and 18.0 along b, with a harmonic mean of 15.6.", "The mean plasma frequency is 2.24 eV for the majority spin and 2.62 eV for the minority spin, which add in squares. In these sums the two spins have 0.19 and 0.36 states per eV and atom, with root-mean-square velocities of 3.78 and 3.22 × 10⁵ m/s. With one relaxation time, the current's spin polarisation is 16%, in favour of the minority spin.", "The remaining notes are on the crystal's structure and ground state.", "The crystal lies 21 meV per atom above another structure of this formula, one built by analogy with a form of Re₃Ir, in space group Pm-3m.", "A non-collinear magnetic order, of which none was calculated, is likely to be lower."]}, "run_times": {"this_property": ["r²SCAN single point with band energies, 6 runs (8 atoms, 784 k-points, spin-polarised): from 16 s (bands at 112 k-points) to 27 s (bands at 371 k-points) on 16 vCPUs (AMD EPYC), summing to 2.1 min.", "BoltzTraP2, band interpolation and Boltzmann transport, 3 runs (8 atoms, 12 bands): from 7 s (112 irreducible k-points) to 9 s (742 irreducible k-points) on 4 vCPUs (AMD EPYC), summing to 24 s.", "Together these used 35 vCPU-minutes."]}}